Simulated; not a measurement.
{"formula": "SrLaCuSe3", "space_group": "Cmcm", "property": "surface energy and band edges", "of": {"face": "(1 3 0)", "termination": "Cu, with SrSe at 0.52 Å beneath it as cut"}, "method": {"name": "r²SCAN+rVV10 on a slab, with HSE06 for the band edges that are marked so", "program": "dft", "known_error": "In our tests on ten faces, ionisation energies were on average 0.4 eV off in HSE06 and 0.8 in r²SCAN, and up to 1.1 and 1.7 too low (MgO), and seven faces' affinities 0.3 and 0.4 eV off on average, and up to 0.9 and 1.2; the surface energy is untested."}, "notes": ["The cut breaks 5.9 Sr–Se (3.12 to 3.17 Å), 3.9 La–Se (2.98 Å) and 2.0 Cu–Se (2.54 Å) bonds per nm², for the two new faces together.", "The slab is bare and stoichiometric. A learned potential (PET-OMat) chose its cut and starting positions, from which r²SCAN+rVV10 relaxed it, with its middle held. A reconstruction may have been missed.", "The remaining notes are on the crystal's structure and ground state.", "r²SCAN+rVV10 puts Cu's and Ag's filled d levels too high, so such a compound's gap is typically 0.6 to 1.1 eV too narrow, and can close."], "caution": "The crystal's structure or ground state is in some doubt; see the notes after the results.", "values": {"surface_energy_J_per_m2": 0.6, "ionisation_energy_eV": 4.32, "electron_affinity_eV": 2.81, "ionisation_energy_hse06_eV": 4.72, "electron_affinity_hse06_eV": 2.71, "gap_at_face_eV": 1.51, "tensile_surface_stress_averaged_over_directions_N_per_m": 0.7, "outer_atoms_move_out_from_slab_middle_A": {"Cu": -0.53}}, "structure": {"cell": {"a": 4.183, "b": 13.425, "c": 11.145}, "sites": [["Sr", "4c", 0, 0.2503, 0.25], ["La", "4a", 0, 0, 0], ["Cu", "4c", 0, 0.5297, 0.25], ["Se", "4c", 0, 0.9225, 0.25], ["Se", "8f", 0, 0.3558, 0.5788]], "relaxed_in": "r²SCAN+rVV10", "starting_structure": "a calculated one from the Open Quantum Materials Database", "slab": {"atoms": 72, "thickness_A": 18.3, "surface_cell": {"a": 9.19, "b": 11.14, "gamma": 90.0}}}, "ground_state": {"method": "r²SCAN+rVV10", "program": "dft", "energy_above_hull_meV_per_atom": 21, "magnetic_order": "none"}, "notes_on_the_results": {"notes": ["The remaining notes are on the crystal's structure and ground state.", "The crystal lies 21 meV per atom above another structure of this formula, one built by analogy with a form of SrLaCuS₃, in space group Pnma."]}, "run_times": {"this_property": ["The learned potential PET-OMat, first guess at the structure, which DFT may not use (12 atoms): 13 s on 4 vCPUs (AMD EPYC).", "The learned potential PET-OMat, screening and relaxations of candidate slabs, 3 runs (at most 128 atoms): from 35 s (1 face) to 6.4 min (14 faces) on 16 vCPUs (AMD EPYC), summing to 7.8 min.", "r²SCAN+rVV10 relaxation in a fixed cell, 6 runs (cell with vacuum): from 27 s (24 atoms, 8 k-points, 5 steps) to 77 s (48 atoms, 4 k-points, 5 steps) on 16 vCPUs (Intel Xeon), summing to 5.2 min.", "r²SCAN+rVV10 single point, 5 runs (cell with vacuum): from 18 s (48 atoms, 4 k-points) to 62 s (72 atoms, 6 k-points) on 16 vCPUs (Intel Xeon), summing to 3.2 min.", "r²SCAN+rVV10 single point, 7 runs: from 25 s (12 atoms, 40 k-points) to 89 s (24 atoms, 10 k-points, cell with vacuum) on 4 vCPUs (Intel Xeon), summing to 5.7 min.", "r²SCAN+rVV10 single point with band energies, 3 runs (cell with vacuum): from 62 s (36 atoms, 10 k-points, bands at 21 k-points) to 3.1 min (72 atoms, 6 k-points, bands at 12 k-points) on 16 vCPUs (Intel Xeon), summing to 6.8 min.", "r²SCAN+rVV10 single point with band energies, 2 runs (12 atoms, bands at 1 k-point): 22 s (24 k-points) and 24 s (48 k-points) on 4 vCPUs (Intel Xeon).", "HSE06 single point with band energies (12 atoms, 48 k-points, bands at 1 k-point): 34 s on 16 vCPUs (AMD EPYC).", "HSE06 single point, 3 runs (cell with vacuum): from 58 s (24 atoms, 3 k-points) to 5.2 min (48 atoms, 4 k-points) on 16 vCPUs (Intel Xeon), summing to 7.5 min.", "Together these used 8.7 vCPU-hours.", "These runs were for 3 cuts of its faces together."]}}